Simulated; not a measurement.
{"material": "amorphous SiO₂/largely crystalline HfO₂ with an oxide layer of Ra, at 3.6×10¹⁴ cations/cm²", "family": "thinner and thicker dipole layers between amorphous silica and largely crystalline hafnia", "design": {"dopant": "Ra", "codopant": null, "share": 50, "cations": 4}, "added_cations_1e14_per_cm2": {"Ra": 3.63}, "method": "Learned potentials made this structure. NEP89 quenched the two films, and PET-MAD relaxed them, and then, with every mass set to 25 u, melted the middle of the stack at 5000 K, held it at 3200 K for 4.5 ps, cooled it to 1400 K in 9 ps and then to 100 K, and relaxed it. r²SCAN at 500 eV (PAW, Γ point, dipole correction) then relaxed it for up to 12 steps, towards 0.12 eV/Å. Atoms tagged 0 stayed where the potentials put them, and those tagged 2 moved as one body. The undoped stacks' and crystalline oxides' values were calculated beforehand in the DFT code, with the same PAW files. A threshold shift is the vacuum step of a blank, which is the same stack with a layer of HfO₂, less this stack's. The blank's layer has as many cations as this one. What HSE06 adds to the blank is taken from a blank with eight. No cell was tested for whether bonds still join the silica to the hafnia.", "check_against_measurements": "At this dose the method failed its check. With La, Al and Y, mean shifts from the blank were 0.165 V off, where predicting no shift gives 0.166, though the three came out in the measured order. From the stack with no layer, which wasn't the check's zero, they were 0.05 V off. The measured values were interpolated or scaled from other doses, and the other elements and quantities are unchecked at this one. No measured shift was compared for Ra.", "limits": "There is no silicon channel, gate metal or fixed charge, and the layer was put at the interface by hand. The potentials have no explicit long-range electrostatics. PET-MAD's energies favour large dipoles more than r²SCAN's do, so it probably exaggerates differences between layers. The slab's free faces can set its gap. The melt's height is fixed by an assumed volume for each oxide, which the added thickness mostly repeats.", "note": "This is one small glass. Its step scatters from glass to glass by 0.6 to 1.2 V, depending on the layer, so only the mean of many is a prediction. A state's shares are as the DFT code divides it among the atoms, and another division would give other shares.", "zero_of_the_shifts": "The blank only adds HfO₂ to HfO₂, which should shift nothing, yet its vacuum step lies 0.21 ± 0.05 V from that of the stack with no layer, for an unknown cause. So the zero of these shifts is unsure by about that much, and those from the blank were mostly more negative than the measured ones.", "threshold_shift_of_all_cells_V": {"mean": -0.875, "standard_error": 0.082, "cells": 128, "mean_from_the_stack_with_no_layer": -0.662}, "r2SCAN": {"vacuum_step_hafnia_less_silica_eV": 0.57, "slab_gap_eV": 3.411, "highest_filled_state_shares": {"Si": 0.0, "O": 0.93, "Hf": 0.04, "Ra": 0.03}, "lowest_empty_state_shares": {"Si": 0.16, "O": 0.65, "Hf": 0.03, "Ra": 0.16}, "threshold_shift_V": -2.014, "largest_force_left_eV_per_angstrom": 0.064, "dopants": {"Ra": {"effective_coordination_number": 4.45, "oxygen_bond_angstrom": 2.69, "share_of_its_oxygens_on_Si": 0.47, "share_of_its_oxygens_on_Hf": 0.6}}, "Si_O_Si_bridges": 46, "oxygens_on_one_Si": 4, "O_O_bonds": 0}, "structure_from_the_learned_potentials": {"cell_angstrom": [10.5, 10.5, 28.0], "elements": "Si O O O O O O Si O Si O O Si O Si Si O O O O O O O Si O Si Si Si O Si O O Si O Si O O O Si Si O O O O O O Si Si O O O O O O Si Si O O O O O Si Si O O O O Si O Si O Si Hf O O Hf O O Hf Hf Hf O O Hf O O Hf O O O O O O Hf Hf O O Hf O O O O O O O O Hf O O Hf O O Hf Hf O O Hf O O O O O O Hf O Hf O O O Hf O O O Hf Hf Hf Hf O O O O O Hf Hf O Ra O O Ra O Ra Ra", "tags": "11101010101011101001100101010110001111101001011000011100110100110100000121111222111222112121221211121112111222122122121122212111121221212121222211111111", "positions_angstrom": [[7.747, 3.621, 14.071], [2.234, 10.052, 11.266], [3.732, 3.124, 13.807], [4.388, 4.452, 5.977], [5.711, 2.969, 11.872], [7.135, 4.186, 5.91], [1.943, 2.17, 11.659], [8.097, 5.47, 6.286], [7.801, 2.065, 13.949], [2.338, 1.19, 5.722], [6.229, 1.542, 9.687], [5.652, 2.505, 7.355], [5.582, 7.379, 9.546], [6.986, 6.568, 9.773], [9.02, 4.72, 11.375], [0.326, 8.301, 8.347], [8.104, 8.541, 11.637], [5.387, 7.601, 7.955], [7.51, 8.94, 6.888], [6.807, 0.328, 11.826], [4.384, 5.327, 12.407], [2.685, 3.723, 7.69], [7.8, 0.941, 7.479], [1.327, 3.476, 10.835], [9.202, 10.196, 5.333], [5.822, 1.475, 11.241], [0.176, 9.542, 5.664], [4.897, 3.849, 13.042], [9.549, 5.746, 5.585], [2.91, 0.997, 11.002], [9.449, 6.274, 11.194], [5.148, 8.707, 5.693], [6.307, 1.23, 8.126], [0.181, 9.492, 7.279], [1.704, 8.541, 10.985], [5.922, 8.794, 13.187], [9.52, 8.224, 9.334], [4.328, 6.458, 10.029], [7.359, 5.186, 9.007], [5.132, 10.328, 5.95], [8.38, 4.571, 12.836], [1.743, 5.409, 5.75], [5.978, 4.854, 8.191], [10.417, 3.876, 11.495], [0.517, 6.892, 7.557], [3.214, 1.544, 9.497], [3.405, 5.947, 11.243], [0.481, 6.482, 5.983], [0.49, 7.967, 5.197], [2.345, 2.781, 5.264], [3.814, 0.568, 5.404], [5.739, 8.714, 10.468], [1.601, 8.418, 9.369], [2.355, 4.742, 10.852], [2.765, 4.144, 6.119], [6.256, 7.944, 6.625], [8.03, 4.253, 10.176], [6.158, 4.229, 14.053], [8.501, 5.274, 7.861], [4.362, 0.856, 11.65], [6.557, 0.323, 5.287], [7.849, 10.387, 6.218], [6.6, 9.181, 11.813], [0.22, 8.443, 11.655], [1.267, 0.123, 5.092], [1.035, 2.881, 9.361], [5.297, 0.058, 7.575], [2.272, 2.344, 8.435], [1.971, 1.234, 7.305], [5.749, 4.013, 6.801], [7.004, 6.656, 6.006], [9.363, 7.878, 10.914], [10.058, 2.27, 22.472], [4.37, 2.361, 17.195], [7.208, 3.998, 19.157], [0.53, 5.785, 18.755], [9.918, 0.56, 19.124], [3.66, 4.019, 22.899], [2.217, 7.517, 21.377], [4.808, 5.767, 22.465], [3.248, 4.045, 17.65], [9.958, 7.543, 18.95], [4.428, 9.095, 17.105], [10.056, 5.769, 22.481], [6.058, 5.768, 20.88], [6.1, 0.517, 22.847], [0.558, 2.283, 18.745], [1.967, 4.044, 19.228], [8.908, 7.52, 22.908], [4.664, 7.493, 19.07], [8.911, 0.526, 22.907], [1.935, 0.56, 19.113], [8.909, 4.018, 22.903], [4.806, 9.264, 22.471], [0.54, 9.298, 18.774], [0.807, 9.262, 20.896], [8.532, 4.243, 15.34], [8.462, 4.017, 17.446], [9.684, 5.808, 17.166], [0.851, 4.02, 22.846], [7.197, 7.56, 19.166], [4.713, 0.479, 18.83], [9.646, 9.392, 17.231], [3.335, 9.266, 21.083], [9.932, 4.022, 18.914], [1.918, 9.138, 17.297], [3.195, 7.495, 17.693], [8.587, 2.27, 21.084], [0.851, 0.519, 22.846], [7.473, 7.519, 21.374], [1.859, 2.472, 17.173], [3.659, 7.517, 22.898], [10.058, 9.268, 22.483], [5.844, 5.776, 18.776], [8.586, 9.271, 21.096], [3.332, 5.768, 21.082], [8.487, 0.548, 17.704], [0.814, 2.268, 20.89], [7.139, 2.19, 17.215], [7.198, 0.532, 19.266], [0.806, 5.772, 20.894], [3.338, 2.266, 21.089], [6.1, 4.024, 22.846], [5.788, 2.27, 18.74], [3.66, 0.515, 22.902], [5.805, 9.247, 18.746], [4.404, 5.798, 17.132], [4.679, 4.056, 19.054], [1.907, 5.794, 17.204], [7.474, 0.52, 21.379], [1.955, 7.47, 19.269], [8.585, 5.77, 21.093], [6.099, 7.514, 22.842], [8.478, 7.607, 17.452], [7.471, 4.02, 21.374], [3.19, 0.412, 17.388], [4.806, 2.267, 22.478], [8.38, 7.538, 15.443], [6.06, 2.274, 20.895], [9.659, 2.194, 17.154], [0.85, 7.52, 22.855], [6.06, 9.263, 20.889], [2.222, 4.017, 21.373], [2.223, 0.516, 21.375], [7.153, 5.784, 17.26], [10.31, 6.345, 14.659], [3.094, 0.542, 15.438], [7.119, 9.422, 17.206], [1.365, 2.042, 14.612], [2.544, 7.298, 11.665], [6.017, 6.835, 14.898], [5.735, 0.639, 14.859]]}, "structure_after_r2SCAN": {"cell_angstrom": [10.5, 10.5, 28.0], "elements": "Si O O O O O O Si O Si O O Si O Si Si O O O O O O O Si O Si Si Si O Si O O Si O Si O O O Si Si O O O O O O Si Si O O O O O O Si Si O O O O O Si Si O O O O Si O Si O Si Hf O O Hf O O Hf Hf Hf O O Hf O O Hf O O O O O O Hf Hf O O Hf O O O O O O O O Hf O O Hf O O Hf Hf O O Hf O O O O O O Hf O Hf O O O Hf O O O Hf Hf Hf Hf O O O O O Hf Hf O Ra O O Ra O Ra Ra", "tags": "11101010101011101001100101010110001111101001011000011100110100110100000121111222111222112121221211121112111222122122121122212111121221212121222211111111", "positions_angstrom": [[7.72, 3.791, 14.154], [2.26, 10.064, 11.24], [3.667, 3.248, 13.644], [4.388, 4.452, 5.977], [5.744, 3.016, 11.828], [7.135, 4.186, 5.91], [1.922, 2.178, 11.639], [8.097, 5.47, 6.286], [7.869, 2.235, 14.142], [2.338, 1.19, 5.722], [6.232, 1.538, 9.678], [5.652, 2.505, 7.355], [5.576, 7.403, 9.55], [6.97, 6.574, 9.767], [9.021, 4.75, 11.395], [0.326, 8.301, 8.347], [8.106, 8.59, 11.593], [5.387, 7.601, 7.955], [7.51, 8.94, 6.888], [6.824, 0.367, 11.827], [4.442, 5.396, 12.311], [2.685, 3.723, 7.69], [7.8, 0.941, 7.479], [1.326, 3.488, 10.819], [9.202, 10.196, 5.333], [5.835, 1.508, 11.248], [0.176, 9.542, 5.664], [4.906, 3.918, 12.974], [9.549, 5.746, 5.585], [2.917, 1.024, 11.008], [9.434, 6.305, 11.172], [5.148, 8.707, 5.693], [6.307, 1.23, 8.126], [0.181, 9.492, 7.279], [1.715, 8.563, 10.967], [5.906, 8.815, 13.15], [9.515, 8.232, 9.312], [4.294, 6.497, 9.958], [7.359, 5.19, 9.022], [5.132, 10.328, 5.95], [8.383, 4.626, 12.845], [1.743, 5.409, 5.75], [5.978, 4.854, 8.191], [10.422, 3.912, 11.472], [0.517, 6.892, 7.557], [3.22, 1.559, 9.489], [3.408, 5.968, 11.195], [0.481, 6.482, 5.983], [0.49, 7.967, 5.197], [2.345, 2.781, 5.264], [3.814, 0.568, 5.404], [5.75, 8.75, 10.438], [1.604, 8.441, 9.346], [2.358, 4.755, 10.814], [2.765, 4.144, 6.119], [6.256, 7.944, 6.625], [8.039, 4.267, 10.182], [6.119, 4.298, 14.019], [8.501, 5.274, 7.861], [4.374, 0.896, 11.644], [6.557, 0.323, 5.287], [7.849, 10.387, 6.218], [6.6, 9.219, 11.802], [0.226, 8.473, 11.623], [1.267, 0.123, 5.092], [1.029, 2.886, 9.34], [5.297, 0.058, 7.575], [2.272, 2.344, 8.435], [1.971, 1.234, 7.305], [5.749, 4.013, 6.801], [7.004, 6.656, 6.006], [9.363, 7.904, 10.902], [10.096, 2.793, 22.482], [4.445, 2.876, 17.232], [7.249, 4.526, 19.188], [0.58, 6.288, 18.744], [9.962, 1.079, 19.126], [3.698, 4.542, 22.909], [2.256, 8.04, 21.387], [4.847, 6.29, 22.475], [3.306, 4.541, 17.671], [10.008, 8.045, 18.904], [4.519, 9.593, 17.131], [10.094, 6.292, 22.491], [6.096, 6.291, 20.89], [6.138, 1.04, 22.856], [0.615, 2.792, 18.749], [2.011, 4.552, 19.225], [8.947, 8.043, 22.917], [4.706, 8.007, 19.104], [8.95, 1.049, 22.917], [1.98, 1.08, 19.152], [8.948, 4.541, 22.912], [4.845, 9.788, 22.481], [0.589, 9.81, 18.78], [0.846, 9.786, 20.905], [8.378, 4.652, 15.356], [8.496, 4.509, 17.498], [9.732, 6.256, 17.164], [0.889, 4.544, 22.855], [7.248, 8.09, 19.161], [4.771, 0.988, 18.867], [9.717, 9.921, 17.223], [3.374, 9.789, 21.093], [9.977, 4.523, 18.951], [1.993, 9.669, 17.347], [3.26, 8.022, 17.715], [8.625, 2.793, 21.093], [0.89, 1.042, 22.855], [7.511, 8.042, 21.384], [1.945, 2.917, 17.182], [3.698, 8.04, 22.908], [10.097, 9.792, 22.492], [5.884, 6.296, 18.797], [8.624, 9.794, 21.106], [3.37, 6.291, 21.092], [8.547, 1.074, 17.702], [0.853, 2.791, 20.9], [7.213, 2.723, 17.278], [7.255, 1.034, 19.271], [0.844, 6.295, 20.903], [3.377, 2.789, 21.098], [6.139, 4.547, 22.856], [5.842, 2.781, 18.762], [3.699, 1.038, 22.912], [5.875, 9.758, 18.75], [4.465, 6.298, 17.148], [4.72, 4.576, 19.079], [1.96, 6.305, 17.19], [7.512, 1.043, 21.389], [1.997, 7.974, 19.275], [8.623, 6.294, 21.102], [6.138, 8.037, 22.851], [8.532, 8.126, 17.412], [7.509, 4.544, 21.383], [3.259, 0.974, 17.435], [4.845, 2.79, 22.488], [8.455, 7.964, 15.427], [6.099, 2.797, 20.905], [9.736, 2.718, 17.156], [0.888, 8.043, 22.865], [6.099, 9.786, 20.898], [2.26, 4.54, 21.383], [2.262, 1.039, 21.384], [7.206, 6.293, 17.302], [10.284, 6.569, 14.687], [3.197, 0.913, 15.489], [7.192, 9.945, 17.193], [1.379, 2.257, 14.625], [2.554, 7.318, 11.632], [6.099, 6.881, 14.932], [5.783, 0.63, 14.862]]}, "run_times": ["melt and quench of 2 cells with the learned potential PET-MAD, 64 runs (152 atoms): 1,861 to 4,522 s each on 4 vCPUs (AMD EPYC, Intel Xeon).", "r²SCAN relaxation, 128 runs (152 atoms): 225 to 1,373 s each on 16 vCPUs (AMD EPYC, Intel Xeon).", "HSE06 single point, 4 runs (152 atoms): 377 to 443 s each on 16 vCPUs (AMD EPYC)."]}